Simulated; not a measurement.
{"formula": "C6H12Cl2GeSe2", "space_group": "Cmc2_1", "property": "surface energy and band edges", "of": {"face": "(1 1 1)", "terminations": ["H (out of HCl), with Se (out of HSe) at 0.20 Å, H at 0.38 Å, CH2 (out of GeCH2) at 0.71 Å and H at 1.04 Å beneath it as cut", "Ge (out of GeCH2), with H (out of HSe) at 0.41 Å, Cl (out of HCl) at 0.62 Å and Cl at 0.89 Å beneath it as cut"]}, "method": {"name": "r²SCAN+rVV10 on a slab", "program": "dft"}, "notes": ["The cut isn't flat, but goes round some atoms.", "The cut breaks 2.2 Ge–Se (2.83 Å) bonds per nm², for the two new faces together.", "The slab's two sides differ, so its energy and stress are their means, and any pair of numbers is in the order of the terminations.", "The slab is bare and stoichiometric. A learned potential (PET-OMat) chose its cut.", "The remaining notes are on the crystal's structure and ground state.", "The gap in r²SCAN+rVV10 is typically 20 to 30% too narrow, by our tests."], "caution": "Some of these results are doubtful; see the notes after them.", "structure": {"cell": {"a": 8.985, "b": 11.466, "c": 10.561}, "sites": [["Ge", "4a", 0, 0.0764, -0.003], ["C", "4a", 0, 0.2236, 0.5844], ["C", "4a", 0, 0.4255, 0.2939], ["C", "8b", 0.1446, 0.3796, 0.3491], ["C", "8b", 0.1447, 0.2846, 0.6169], ["H", "4a", 0, 0.1423, 0.6398], ["H", "4a", 0, 0.1959, 0.4852], ["H", "4a", 0, 0.4017, 0.1932], ["H", "4a", 0, 0.4791, 0.7974], ["H", "8b", 0.1504, 0.2845, 0.3481], ["H", "8b", 0.1475, 0.3112, 0.716], ["H", "8b", 0.2394, 0.2274, 0.5983], ["H", "8b", 0.2389, 0.413, 0.2948], ["Se", "8b", 0.1866, 0.4297, 0.5239], ["Cl", "4a", 0, 0.0931, 0.2169], ["Cl", "4a", 0, 0.2727, 0.9522]], "relaxed_in": "r²SCAN+rVV10", "starting_structure": "a measured one from the Crystallography Open Database", "slab": {"atoms": 138, "thickness_A": 17.6, "surface_cell": {"a": 7.28, "b": 12.83, "gamma": 82.2}}}, "values": {"mean_surface_energy_J_per_m2": null, "ionisation_energy_eV": null, "electron_affinity_eV": null}, "ground_state": {"method": "r²SCAN+rVV10", "program": "dft", "energy_above_hull_meV_per_atom": 98, "magnetic_order": "none"}, "notes_on_the_results": {"notes": ["As cut, the slab has an electric field inside, from a polar cut or from charge that passes between its sides, and it wasn't relaxed. Another termination of this face needn't have one. Such a field tilts a slab's levels, and makes its energy depend on its thickness. So its figures are unreliable, and none is given as a value."], "on_the_method": {"known_error": "None applies, since it gives no value."}}, "run_times": {"this_property": ["The learned potential PET-OMat, first guess at the structure, which DFT may not use (46 atoms): 21 s on 4 vCPUs (Intel Xeon).", "The learned potential PET-OMat, screening and relaxations of candidate slabs, 7 runs: from 7 s (at most 128 atoms) to 14 min (at most 200 atoms, 8 faces) on 16 vCPUs, summing to 40 min.", "r²SCAN+rVV10 relaxation in a fixed cell, 6 runs (cell with vacuum): from 49 s (138 atoms, 4 k-points, 7 steps) to 2.5 min (138 atoms, 6 k-points, 10 steps) on 16 vCPUs, summing to 8.8 min.", "r²SCAN+rVV10 single point, 20 runs: from 9 s (46 atoms, 3×3×3 k-mesh) to 3.2 min (138 atoms, 64 k-points, cell with vacuum) on 16 vCPUs, summing to 13 min.", "r²SCAN+rVV10 single point with band energies, 4 runs: from 10 s (46 atoms, 24 k-points, bands at 1 k-point) to 93 s (138 atoms, 6 k-points, bands at 14 k-points, cell with vacuum) on 16 vCPUs, summing to 4.2 min.", "r²SCAN+rVV10 single point with band energies (46 atoms, 16 k-points, bands at 1 k-point): 21 s on 4 vCPUs (AMD EPYC).", "HSE06 single point with band energies (46 atoms, 24 k-points, bands at 2 k-points): 49 s on 32 vCPUs (Intel Xeon).", "HSE06 single point, 3 runs (92 atoms, 4 k-points, cell with vacuum): 78 s to 1.9 min each on 16 vCPUs (AMD EPYC), summing to 4.6 min.", "Together these used 19 vCPU-hours.", "These runs were for 7 cuts of its faces together."]}}